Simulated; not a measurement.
{"formula": "KTl2In3Br6", "space_group": "C2/m", "property": "Bader charges", "method": {"name": "r²SCAN+rVV10, with Bader's analysis of the density", "program": "our DFT code", "known_error": "In our tests on over 100 crystals, our DFT code's and VASP's mean charges of an element differed by 0.01 e in the median, and by about 0.3 e at most, in perchlorates, where our DFT code's match a calculation with all the electrons."}, "notes": ["A Bader charge is not an oxidation state: in a salt it's usually smaller, and in an alloy it also counts how the atoms share the space.", "Our own script averages the atoms' charges, and gives any maximum of the density on a bond between two like atoms of a non-metal or metalloid to those atoms.", "The values leave out spin–orbit coupling.", "The remaining notes are on the crystal's structure and ground state.", "Without spin–orbit coupling, the gap in r²SCAN+rVV10 of a halide of Tl or Pb is typically about 10% too narrow.", "With spin–orbit coupling a gap in r²SCAN+rVV10 is usually too narrow, so it needn't be nearer the real one than the gap without."], "caution": "The crystal's structure or ground state is in some doubt; see the notes after the results.", "structure": {"cell": {"a": 18.843, "b": 4.879, "c": 8.779, "beta": 91.96}, "sites": [["K", "2a", 0, 0, 0], ["Tl", "4i", 0.3175, 0, 0.7456], ["In", "2c", 0, 0, 0.5], ["In", "4i", 0.3314, 0, 0.2445], ["Br", "4i", 0.1661, 0, -0.007], ["Br", "4i", 0.1675, 0, 0.5012], ["Br", "4i", 0.4962, 0, 0.2451]], "relaxed_in": "r²SCAN+rVV10", "starting_structure": "a calculated one from the Alexandria database"}, "values": {"mean_charges_e": {"K": 0.83, "Tl": 0.66, "In": 0.72, "Br": -0.72}, "mean_basin_volumes_Å3": {"K": 21.1, "Tl": 31.2, "In": 29.8, "Br": 38.4}}, "ground_state": {"method": "r²SCAN+rVV10", "program": "our DFT code", "energy_above_hull_meV_per_atom": 44, "magnetic_order": "none"}, "notes_on_the_results": {"notes": ["The remaining notes are on the crystal's structure and ground state.", "The crystal's relaxation moved far from the starting structure."]}, "run_times": {"this_property": ["Our DFT code, r²SCAN+rVV10 single point with Bader charges (12 atoms, 120 k-points): 11 s on 16 vCPUs (Intel Xeon)."]}}